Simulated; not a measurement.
{"formula": "C22H18Ag4N4O8", "space_group": "P-1", "property": "Bader charges", "method": {"name": "r²SCAN+rVV10, with Bader's analysis of the density", "program": "our DFT code", "known_error": "In our tests on over 100 crystals, our DFT code's and VASP's mean charges of an element differed by 0.01 e in the median, and by about 0.3 e at most, in perchlorates, where our DFT code's match a calculation with all the electrons."}, "notes": ["Sites are numbered by element in the order of the structure's list, and are given only where an element's atoms differ by 0.05 e or more.", "A Bader charge is not an oxidation state: in a salt it's usually smaller, and in an alloy it also counts how the atoms share the space.", "Our own script averages the atoms' charges, and gives any maximum of the density on a bond between two like atoms of a non-metal or metalloid to those atoms.", "The remaining notes are on the crystal's structure and ground state.", "r²SCAN+rVV10 puts Cu's and Ag's filled d levels too high, so such a compound's gap is typically 0.6 to 1.1 eV too narrow, and can close."], "values": {"mean_charges_e": {"Ag": 0.69, "C": 0.49, "O": -1.25, "N": -1.28, "H": 0.08}, "charges_of_unlike_sites_e": {"C1": 1.75, "C2": -0.04, "C3": 0.54, "C4": 0.53, "C5": 0.56, "C6": 0.53, "C7": -0.05, "C8": -0.04, "C9": -0.03, "C10": 1.73, "C11": -0.04, "H1": 0.08, "H2": 0.05, "H3": 0.06, "H4": 0.08, "H5": 0.12, "H6": 0.1, "H7": 0.1, "H8": 0.08, "H9": 0.06}, "mean_basin_volumes_Å3": {"Ag": 19.3, "C": 8.5, "O": 14.8, "N": 12.2, "H": 5.8}}, "structure": {"cell": {"a": 6.262, "b": 9.057, "c": 10.634, "alpha": 64.05, "beta": 81.54, "gamma": 83.21}, "sites": [["Ag", "2i", 0.1539, 0.133, 0.2656], ["Ag", "2i", 0.2861, 0.0095, 0.6351], ["C", "2i", 0.1874, 0.7561, 0.5206], ["C", "2i", 0.2075, 0.4034, 0.9232], ["C", "2i", 0.2279, 0.2321, 0.9368], ["C", "2i", 0.2416, 0.9515, 0.0718], ["C", "2i", 0.2576, 0.2018, 0.8174], ["C", "2i", 0.2739, 0.9218, 0.9525], ["C", "2i", 0.2998, 0.7542, 0.9579], ["C", "2i", 0.3129, 0.5412, 0.4359], ["C", "2i", 0.3563, 0.6279, 0.5092], ["C", "2i", 0.3785, 0.3262, 0.3493], ["C", "2i", 0.4518, 0.4136, 0.4261], ["O", "2i", 0.0861, 0.8378, 0.4151], ["O", "2i", 0.1588, 0.7664, 0.6368], ["O", "2i", 0.2959, 0.4111, 0.2382], ["O", "2i", 0.3934, 0.1687, 0.4047], ["N", "2i", 0.2183, 0.1039, 0.0644], ["N", "2i", 0.2797, 0.0504, 0.8249], ["H", "2i", 0.0777, 0.4752, 0.8593], ["H", "2i", 0.175, 0.7393, 0.9028], ["H", "2i", 0.1782, 0.4041, 0.0266], ["H", "2i", 0.1637, 0.5724, 0.3869], ["H", "2i", 0.2318, 0.8513, 0.1768], ["H", "2i", 0.2627, 0.3033, 0.7132], ["H", "2i", 0.2906, 0.6579, 0.0652], ["H", "2i", 0.3564, 0.4653, 0.8695], ["H", "2i", 0.4547, 0.7378, 0.901]], "relaxed_in": "r²SCAN+rVV10", "starting_structure": "a measured one from the Crystallography Open Database"}, "ground_state": {"method": "r²SCAN+rVV10", "program": "our DFT code", "energy_above_hull_meV_per_atom": 245, "magnetic_order": "none"}, "run_times": {"this_property": ["Our DFT code, r²SCAN+rVV10 single point with Bader charges (56 atoms, 80 k-points): 41 s on 16 vCPUs (AMD EPYC)."]}}